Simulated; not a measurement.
{"formula": "Na2WO4", "space_group": "Fd-3m", "property": "relaxed structure and ground state", "method": {"name": "PBE+D3", "program": "dft", "in_general": "The crystal is relaxed with density functional theory in a plane-wave PAW code, using PBE+D3, with spin. That is PBE, a GGA functional, with the D3(BJ) correction for dispersion forces. DFT starts from a learned potential's guess (PET-MAD or PET-OMat) where that lies near the starting structure, and from the starting structure too where the guess goes far. A few collinear magnetic orders are tried wherever a moment survives, and the relaxation keeps the starting symmetry unless such an order lowers it. All this is at 0 K, for perfectly ordered crystals, without zero-point energy, spin–orbit coupling or a Hubbard U."}, "structure": {"origin_choice": 2, "cell": {"a": 9.122}, "sites": [["Na", "16c", 0, 0, 0], ["W", "8b", 0.375, 0.375, 0.375], ["O", "32e", 0.2614, 0.2614, 0.2614]], "relaxed_in": "PBE+D3", "starting_structure": "a measured one from the Crystallography Open Database", "before_relaxation": {"space_group": "Fd-3m", "origin_choice": 2, "cell": {"a": 9.13}, "sites": [["Na", "16c", 0, 0, 0], ["W", "8b", 0.375, 0.375, 0.375], ["O", "32e", 0.2622, 0.2622, 0.2622]]}}, "values": {"volume_Å3_per_atom": 13.56, "density_g_per_cm3": 5.14, "formation_energy_eV_per_atom": -2.203, "band_gap_eV": 5.1, "least_direct_gap_eV": 5.1, "magnetic_order": "none"}, "measured": ["Measured at 298 K: a = 9.130 Å (Fortes, Acta Crystallographica E, 2015; COD 2240656). The relaxed volume is 0.3% smaller. In the measured cell, the relaxed fractional coordinates put every atom within 0.02 Å of its measured place."], "notes_on_the_results": {"notes": ["Relaxed Na₂WO₄: space group Fd-3m, 14 atoms in the primitive cell, 13.56 Å³ per atom, 5.14 g/cm³", "Neighbours: Na has 6 O at 2.39 Å [NaO₆ octahedron, angles 85 to 95°]. W has 4 O at 1.79 Å [WO₄ tetrahedron]. O has 1 W at 1.79 Å and 3 Na at 2.39 Å. The shortest Na–Na distance is 3.23 Å, Na–W 3.78 Å and W–W 3.95 Å.", "Formation energy: −2.203 eV per atom, from bcc Na (space group Im-3m), bcc W (space group Im-3m) and O₂ molecules.", "Magnetism: no moments survive from a start with parallel spins.", "Band gap (PBE+D3): 5.10 eV, direct, at Γ."]}, "run_times": {"this_calculation": ["PBE+D3 single point, 2 runs (14 atoms): 3 s (6×6×6 k-mesh) and 4 s (4×4×4 k-mesh, spin-polarised) on 4 vCPUs (AMD EPYC).", "PBE+D3 relaxation (14 atoms, 4×4×4 k-mesh, 5 steps): 7 s on 4 vCPUs (AMD EPYC).", "PBE+D3 single point with band energies, 2 runs (14 atoms, 4×4×4 k-mesh): 3 s (bands at 2 k-points) and 5 s (bands at 32 k-points) on 4 vCPUs.", "s-dftd3, D3 dispersion energies at several volumes (14 atoms): 1 s on 4 vCPUs (AMD EPYC).", "Together these used 92 vCPU-seconds."]}}